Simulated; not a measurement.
{"formula": "BaCaAu2Sn2", "space_group": "P-3m1", "property": "electric field gradients and quadrupole couplings", "method": {"name": "r²SCAN", "program": "dft", "known_error": "These runs use's own PAW data, which differ from the ground state's."}, "notes": ["The gradients are for atoms at rest. Vzz is the tensor's principal value of largest size. A coupling is the size of eQVzz/h, for the isotope's tabulated quadrupole moment Q (Stone, IAEA, INDC(NDS)-0833, 2021).", "Spin–orbit coupling is left out, which can move the gradients at and beside Au and Sn. In our tests it moved some heavy elements' by next to nothing, and Bi's in Bi₂Se₃ by over half."], "caution": "Some of these results are doubtful; see the notes after them.", "values": {"sites": {"Ba": {"Vzz_1e21_V_per_m2": -2.33, "asymmetry": 0.0, "isotope": "137Ba", "quadrupole_coupling_size_MHz": 13.3, "highest_NQR_line_MHz": 6.66}, "Ca": {"Vzz_1e21_V_per_m2": 1.44, "asymmetry": 0.0, "isotope": "43Ca", "quadrupole_coupling_size_MHz": 1.42, "highest_NQR_line_MHz": 0.304}, "Au": {"Vzz_1e21_V_per_m2": 21.2, "asymmetry": 0.0, "Vzz_axis": "along c", "isotope": "197Au", "quadrupole_coupling_size_MHz": 281, "highest_NQR_line_MHz": 140}, "Sn": {"Vzz_1e21_V_per_m2": 14.7, "asymmetry": 0.0}}}, "structure": {"cell": {"a": 4.835, "c": 8.053}, "sites": [["Ba", "1a", 0, 0, 0], ["Ca", "1b", 0, 0, 0.5], ["Au", "2d", "1/3", "2/3", 0.3151], ["Sn", "2d", "1/3", "2/3", 0.7041]], "relaxed_in": "r²SCAN", "starting_structure": "a calculated one from the Alexandria database"}, "ground_state": {"method": "r²SCAN", "program": "dft", "energy_above_hull_meV_per_atom": 8, "magnetic_order": "none"}, "notes_on_the_results": {"notes": ["By Löwdin's projections in the DFT code, Au's d orbitals hold 9.63 electrons, and dxy + dx²−y² − (dxz + dyz)/2 − dz² is −0.03, with z along the axis of Vzz. These counts move charge from anions to cations, so they compare only between sites with like neighbours, and to about 0.03 electron. A positive imbalance makes Vzz more positive, but uneven p orbitals, which aren't counted, often outweigh it.", "The gradient at Au is less sure than the known error says. Those of linear gold(I) were 11 to 38% too small, and those of square-planar gold(III) up to 1.9 mm/s off, most of all where the measured one is near zero.", "At Ba, Ca and Sn, a coarser mesh of k-points may change the gradient by up to a quarter, or by 0.04 × 10²¹ V/m² where it is small."]}, "run_times": {"this_property": ["r²SCAN single point with electric field gradients (6 atoms, 2,890 k-points): 68 s on 4 vCPUs (Intel Xeon).", "r²SCAN single point with electric field gradients on a coarser k-mesh as a check (6 atoms, 1,352 k-points): 24 s on 4 vCPUs (Intel Xeon).", "r²SCAN single point (6 atoms, 600 k-points): 20 s on 4 vCPUs (AMD EPYC).", "Together these used 7.5 vCPU-minutes."]}}